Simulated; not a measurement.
{"material": "amorphous Zr₅₀Mo₃₉Ni₁₁", "family": "amorphous metals", "design": {"base": "Zr", "second": "Mo", "second_percent": 39, "third": "Ni", "third_percent": 11, "fourth": null, "fourth_percent": 0}, "nominal_atomic_percent": {"Mo": 39.0, "Ni": 11.0, "Zr": 50.0}, "method": "One cell of this glass, which learned potentials quenched from the melt and DFT then relaxed. One cell's values scatter about the glass's. So fast a quench leaves more disorder than a real glass has, and the composition may really crystallise or unmix. VASP then calculated the cells in r²SCAN at one k-point, without spin. A cell counts as relaxed if no force is over 0.15 eV/Å. For the moduli, our DFT code relaxed the atoms of this cell further, to a tolerance of 0.01 eV/Å, in r²SCAN at one k-point, at VASP's volume and with spin treated as in VASP. No atom moved by more than 0.09 Å. Our DFT code then relaxed the atoms again under each of six strains, at ±1%. A cell gives no moduli if an atom then moves by over 0.15 Å. One k-point is coarse for a metal, so a finer mesh could move the moduli either way. The moduli are Voigt's averages, an upper bound. Neighbours are counted within the mean of their solid-angle shells, and their means are over the atoms. The mean bond length averages each kind of bond's median. The formation energy is from the elements' crystals and molecules, whose runs had their own cutoff and k-meshes, with no correction.", "check_against_measurements": {"summary": "Against measurements on amorphous metals, this method's mean error, and its root-mean-square error in a change, were: density 3% high and 9% (31 cases); Young's modulus 9% low and 17% (58 cases, and 2 with no value). Over amorphous materials of all sorts, they were 1% high and 2% for 50 bond lengths, and 1% high and 13% for 53 coordination numbers. No formation energy or thermal conductivity was compared. Magnetisations were compared almost only for alloys rich in Fe, Co and Ni. The spins start parallel, so a dilute alloy can keep a moment here and really be no ferromagnet, as Co₄₅Y₅₅ did, with 0.12 T. Moduli for which DFT relaxed the atoms under strain, as here, weren't compared with measurements. In those that were, a learned potential proposed how the atoms shift, which relaxes them less fully, and so gives stiffer values. So this record's method is probably further below measured moduli, on average, than that comparison shows.", "properties": {"density": {"bar": "missed, with an error in a change of 9%, against a bar of 5.5% and 80% for predicting no change", "least_change_taken_as_resolved": "10%"}, "Young's modulus": {"bar": "unchecked", "least_change_taken_as_resolved": "22%"}}}, "atoms_in_the_cell": {"Mo": 39, "Ni": 11, "Zr": 50}, "density_g_per_cm3": 7.88, "youngs_modulus_gpa": 79.467, "mean_coordination": 12.58, "mean_bond_length_angstrom": 3.035, "formation_energy_ev_per_atom": 0.083, "bulk_modulus_gpa": 136.941, "shear_modulus_gpa": 28.315, "failures": [], "structure_from_the_learned_potential": {"cubic_cell_side_angstrom": 12.366, "positions_angstrom": {"Mo": [[1.293, 0.111, 8.219], [7.58, 2.484, 5.584], [9.064, 3.81, 8.071], [7.614, 7.994, 4.403], [9.854, 9.931, 8.426], [6.585, 2.369, 2.751], [3.646, 6.498, 3.026], [0.214, 7.845, 0.817], [5.517, 8.78, 9.691], [7.592, 0.354, 11.472], [10.309, 11.862, 4.224], [9.949, 1.703, 11.978], [0.021, 10.212, 12.324], [11.151, 11.847, 7.468], [3.58, 0.628, 8.964], [2.891, 11.165, 3.774], [5.321, 4.629, 11.808], [1.966, 4.898, 7.656], [9.859, 5.686, 10.284], [8.053, 7.718, 1.987], [10.041, 4.223, 5.91], [7.481, 10.774, 9.424], [7.605, 0.481, 4.109], [6.364, 3.422, 7.55], [5.099, 11.479, 10.737], [5.319, 7.158, 4.864], [4.15, 9.331, 11.736], [11.004, 3.288, 10.367], [10.197, 7.869, 12.366], [9.914, 1.542, 5.972], [4.211, 8.609, 7.274], [3.647, 1.67, 11.57], [1.872, 7.416, 7.687], [1.562, 8.58, 11.122], [5.836, 2.064, 12.32], [11.372, 8.044, 10.217], [8.041, 3.019, 0.932], [8.214, 0.264, 1.461], [5.407, 11.011, 7.905]], "Ni": [[0.206, 2.566, 2.718], [5.71, 7.253, 11.742], [11.844, 8.267, 7.838], [0.01, 10.377, 9.525], [10.199, 9.895, 1.629], [1.266, 7.497, 3.1], [2.753, 4.243, 11.778], [2.359, 2.766, 4.014], [11.006, 4.895, 3.562], [9.683, 6.582, 5.016], [5.52, 0.916, 6.479]], "Zr": [[5.594, 10.416, 4.92], [7.098, 8.605, 7.181], [1.617, 2.964, 9.744], [8.395, 4.913, 3.27], [12.304, 6.93, 5.462], [2.216, 11.78, 11.493], [5.885, 5.379, 1.939], [6.294, 1.11, 9.054], [5.184, 3.95, 4.663], [2.731, 10.035, 9.062], [3.071, 2.573, 6.763], [11.931, 2.294, 7.761], [6.766, 5.96, 9.271], [0.241, 3.674, 5.248], [2.826, 8.67, 4.838], [3.406, 6.677, 9.929], [10.513, 4.625, 0.757], [4.575, 5.802, 7.231], [8.019, 11.669, 6.543], [9.63, 6.895, 7.623], [0.417, 0.6, 4.972], [11.967, 0.494, 10.466], [1.955, 0.513, 2.101], [0.54, 5.66, 11.282], [10.043, 9.338, 5.569], [9.827, 10.774, 11.291], [7.402, 5.493, 6.12], [3.217, 6.64, 0.517], [0.538, 10.095, 6.48], [2.52, 9.643, 1.563], [5.359, 8.591, 2.228], [10.649, 7.407, 2.843], [0.656, 2.622, 0.207], [9.989, 2.264, 3.201], [4.481, 1.065, 4.141], [4.55, 3.642, 9.515], [11.264, 0.042, 1.446], [7.898, 5.979, 12.277], [7.073, 9.792, 12.343], [11.885, 5.32, 8.339], [3.203, 11.66, 6.386], [2.542, 5.429, 5.028], [0.904, 5.132, 2.237], [3.662, 3.281, 1.795], [0.065, 10.069, 3.271], [7.967, 3.382, 10.502], [8.444, 8.207, 10.126], [5.144, 11.975, 1.382], [9.34, 0.89, 8.938], [8.133, 10.341, 3.04]]}}, "structure_relaxed_by_dft": {"cubic_cell_side_angstrom": 12.355, "positions_angstrom": {"Mo": [[1.313, 0.118, 8.114], [7.737, 2.515, 5.475], [9.062, 3.803, 8.091], [7.686, 8.084, 4.566], [9.788, 10.069, 8.479], [6.787, 2.329, 2.702], [3.658, 6.319, 3.03], [0.152, 7.853, 0.846], [5.48, 8.817, 9.71], [7.438, 0.422, 11.623], [10.284, 11.917, 4.158], [9.939, 1.71, 12.088], [12.271, 10.117, 12.158], [11.024, 11.897, 7.37], [3.58, 0.646, 8.913], [2.858, 11.198, 3.732], [5.248, 4.438, 11.736], [1.934, 4.889, 7.585], [9.774, 5.731, 10.343], [8.143, 7.649, 2.106], [10.082, 4.312, 5.952], [7.389, 10.846, 9.49], [7.772, 0.404, 4.101], [6.392, 3.262, 7.536], [4.943, 11.511, 10.824], [5.517, 6.956, 4.649], [4.079, 9.322, 11.729], [10.905, 3.29, 10.378], [10.101, 7.899, 0.057], [10.02, 1.46, 5.919], [4.311, 8.511, 7.292], [3.574, 1.794, 11.538], [1.901, 7.436, 7.569], [1.481, 8.584, 11.042], [5.611, 2.014, 0.368], [11.264, 8.155, 10.211], [8.122, 3.166, 0.929], [8.574, 0.183, 1.384], [5.378, 11.035, 7.934]], "Ni": [[0.584, 2.608, 2.733], [5.552, 7.174, 11.64], [11.892, 8.284, 7.866], [0.046, 10.382, 9.415], [10.213, 10.003, 1.631], [1.341, 7.549, 3.089], [2.656, 4.306, 11.739], [2.566, 2.342, 4.126], [10.957, 4.977, 3.587], [9.676, 6.647, 5.102], [5.502, 0.955, 6.566]], "Zr": [[5.625, 10.253, 4.878], [7.128, 8.649, 7.264], [1.563, 2.891, 9.763], [8.378, 4.937, 3.377], [12.309, 6.935, 5.486], [2.092, 11.78, 11.365], [5.876, 5.165, 1.867], [6.16, 1.201, 9.351], [5.272, 3.856, 4.676], [2.724, 10.019, 8.994], [2.992, 2.469, 6.726], [11.935, 2.275, 7.762], [6.668, 5.97, 9.213], [0.105, 3.549, 5.202], [2.935, 8.519, 4.865], [3.344, 6.686, 9.867], [10.382, 4.807, 0.752], [4.473, 5.734, 7.038], [7.891, 11.759, 6.62], [9.644, 6.927, 7.729], [0.531, 0.553, 4.846], [11.878, 0.429, 10.403], [2.386, 0.661, 1.876], [0.412, 5.689, 11.293], [9.962, 9.427, 5.641], [9.713, 10.88, 11.349], [7.429, 5.464, 6.213], [3.152, 6.644, 0.486], [0.535, 10.08, 6.408], [2.507, 9.632, 1.548], [5.392, 8.464, 2.16], [10.652, 7.528, 2.946], [0.535, 2.679, 0.223], [10.172, 2.327, 3.078], [4.771, 0.946, 4.135], [4.395, 3.741, 9.339], [11.62, 0.041, 1.399], [7.72, 6.087, 12.257], [7.065, 9.72, 0.009], [11.882, 5.324, 8.359], [3.227, 11.538, 6.313], [2.43, 5.087, 4.805], [0.782, 5.241, 2.127], [3.442, 3.517, 1.879], [0.118, 10.08, 3.255], [7.897, 3.442, 10.562], [8.392, 8.256, 10.14], [5.339, 11.752, 1.486], [9.213, 0.934, 8.999], [8.086, 10.314, 2.989]]}}, "run_times": ["tight r²SCAN relaxation in our DFT code, 6 runs (100 atoms): 52 to 245 s each on 16 vCPUs (AMD EPYC, Intel Xeon).", "r²SCAN relaxations in our DFT code at a strain of each sign, 23 runs (100 atoms): 96 to 357 s each on 16 vCPUs (AMD EPYC, Intel Xeon)."]}